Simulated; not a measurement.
{"formula": "Pb3VCl8", "space_group": "C222", "property": "refractive index and optical absorption", "method": {"name": "r²SCAN+U+rVV10 by independent particles, moved to HSE06's gap, without excitons, local fields, phonons or spin–orbit coupling", "program": "dft", "known_error": "We have no test on magnets, and in our tests on 54 other crystals with direct gaps over 1.2 eV, it missed the refractive index measured below the gap by 3% on average."}, "notes": ["In a magnet one shift for all transitions is crude, and those within an ion's own shell, which colour many such crystals, are missing. If p, d or f levels of Pb form a band edge, spin–orbit coupling mixes them, which can brighten a weak or forbidden transition, though not one that parity forbids, and can shrink the spread between polarisations.", "The onsets share the error of HSE06's gap. In our tests on 44 magnetic insulators of 3d metals, HSE06 missed the measured gap, mostly an edge of absorption, by 0.7 eV on average, and was usually too wide.", "Coordinates of k are in the reciprocal axes of the conventional cell.", "The remaining notes are on the crystal's structure and ground state.", "In our tests on five chlorides and bromides, the gap in r²SCAN with a U was up to 1.5 eV too narrow.", "With spin–orbit coupling a gap in r²SCAN+U+rVV10 is usually too narrow, so it needn't be nearer the real one than the gap without.", "r²SCAN+U+rVV10 can choose the wrong magnetic order, or give one to a crystal that really has none."], "caution": "Some of these results are doubtful; see the notes after them.", "structure": {"cell": {"a": 7.975, "b": 11.629, "c": 8.115}, "sites": [["Pb", "2a", 0, 0, 0], ["Pb", "4k", 0.25, 0.25, 0.7426], ["V", "2d", 0, 0, 0.5], ["Cl", "4g", 0, 0.2488, 0], ["Cl", "4h", 0, 0.2155, 0.5], ["Cl", "8l", 0.2261, 0.0017, 0.719]], "relaxed_in": "r²SCAN+U+rVV10 (U = 1 eV on V)", "starting_structure": "a calculated one from the Alexandria database"}, "values": {"refractive_index_at_long_wavelengths": 1.96, "electronic_permittivity": 3.83, "refractive_index_at_589_nm": 2.04, "refractive_index_at_589_nm_by_polarisation": {"along a": 2.03, "along b": 1.98, "along c": 2.09}, "birefringence_at_long_wavelengths": 0.077, "birefringence_at_589_nm": 0.11, "abbe_number": null, "onset_of_direct_absorption_at_1_per_μm_eV": 2.8, "onset_above_band_gap_eV": 0.24, "onset_of_direct_absorption_at_10_per_μm_eV": 4.21, "direct_absorption_at_589_nm_per_μm": 0, "efficiency_of_an_ideal_solar_cell_0.5_μm_thick_by_direct_absorption_percent": 7.2}, "ground_state": {"method": "r²SCAN+U+rVV10", "program": "dft", "energy_above_hull_meV_per_atom": 102, "magnetic_order": "ferromagnetic", "kind_of_order_is_decided_in_this_method": false}, "notes_on_the_results": {"notes": ["Every transition is moved up by 0.61 eV, which makes the least direct gap 2.58 eV, as in HSE06. The band gap in HSE06 is 2.56 eV, and without phonons nothing is absorbed between the two.", "The transition across r²SCAN+U+rVV10's least direct gap, at the zone-boundary point k = (0, 1, 0), is weak: its Kane energy 2|p|²/m is 0.29 eV, as a mean over polarisations (0.00 along a, 0.00 along b and 0.86 along c). The first transition at that point whose mean Kane energy is 1 eV or more lies 1.25 eV higher.", "Some polarisation reaches 1 per μm at 2.64 eV, and at 3.91 eV all of them do, a spread of 1.27 eV. By axis, it is first reached at 2.69 eV along a, 3.91 eV along b and 2.64 eV along c. In between, the strongest absorption falls back to 1.2 per μm, at 3.76 eV.", "Up to 10 eV, the mean ε₂, smoothed by 0.1 eV, has peaks of 0.32 at 3.1 eV and 7.2 at 6.6 eV.", "The mean index rises by 0.0796 from 656 to 486 nm, for an Abbe number of 13.0, which doesn't count, since the crystal absorbs at or near those wavelengths.", "Sunlight (AM1.5G) offers 5.5 mA/cm² above the band gap of 2.56 eV, of which a film 500 nm thick on a mirror, with no reflection at its front, absorbs 3.5. With only the radiative loss of a perfect absorber with that gap, a film's efficiency would be 7.2%.", "Spin–orbit coupling, which is left out, narrows the band gap by an estimated 0.77 eV, and may move the onsets by as much. The absorption at 589 nm could then be much stronger. A solar cell's efficiency could be far from this one.", "The remaining notes are on the crystal's structure and ground state.", "The magnetic order is undecided, since the lowest states are too close to rank with confidence. The spins lie 7.1 Å or more apart and hardly couple, so they would be paramagnetic at all but the lowest temperatures.", "The gap depends on the order: in r²SCAN+U+rVV10 and on the same k-points, another state, with opposed spins and no net moment, has a gap that is 0.09 eV wider."]}, "run_times": {"this_property": ["HSE06 single point with band energies (12 atoms, 3×3×3 k-mesh, bands at 7 k-points, spin-polarised): 62 s on 16 vCPUs (Intel Xeon).", "r²SCAN+U+rVV10 single point with independent-particle optics (12 atoms, 128 k-points, 64-point k-mesh for the optics, 128 bands, k·p interpolation between the k-points, spin-polarised): 1.9 min on 16 vCPUs (Intel Xeon).", "r²SCAN+U+rVV10 single point with independent-particle optics (12 atoms, 128 k-points, 1 k-point for the optics, 29 empty bands, spin-polarised): 28 s on 16 vCPUs (AMD EPYC).", "Together these used 54 vCPU-minutes."]}}